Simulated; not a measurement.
{"formula": "CaAl4S7", "space_group": "Pmn2_1", "property": "refractive index and optical absorption", "method": {"name": "r²SCAN by independent particles, moved to HSE06's gap, without excitons, local fields, phonons or spin–orbit coupling", "program": "dft", "known_error": "In our tests on 54 crystals with direct gaps over 1.2 eV, it missed the refractive index measured below the gap by 3% on average, while Abbe numbers were about a quarter too high, and absorption near the edge was often only half the measured."}, "notes": ["The remaining notes are on the crystal's structure and ground state.", "The gap in r²SCAN is typically 20 to 30% too narrow, by our tests."], "values": {"refractive_index_at_long_wavelengths": 2.11, "electronic_permittivity": 4.47, "refractive_index_at_589_nm": 2.19, "refractive_index_at_589_nm_by_polarisation": {"along a": 2.19, "along b": 2.18, "along c": 2.19}, "birefringence_at_long_wavelengths": 0.015, "birefringence_at_589_nm": 0.016, "abbe_number": 22, "onset_of_direct_absorption_at_1_per_μm_eV": 4.62, "onset_above_band_gap_eV": 0.27, "onset_of_direct_absorption_at_10_per_μm_eV": 4.8, "direct_absorption_at_589_nm_per_μm": 0, "efficiency_of_an_ideal_solar_cell_0.5_μm_thick_by_direct_absorption_percent": 0.0}, "structure": {"cell": {"a": 15.14, "b": 6.279, "c": 5.874}, "sites": [["Ca", "2a", 0, 0.0213, 0], ["Al", "4b", 0.1206, 0.659, 0.4579], ["Al", "4b", 0.2449, 0.179, 0.4716], ["S", "2a", 0, 0.8483, 0.5537], ["S", "4b", 0.1178, 0.3222, 0.5707], ["S", "4b", 0.1234, 0.6956, 0.0761], ["S", "4b", 0.2466, 0.8288, 0.5811]], "relaxed_in": "r²SCAN", "starting_structure": "a calculated one from the Alexandria database"}, "ground_state": {"method": "r²SCAN", "program": "dft", "energy_above_hull_meV_per_atom": 67, "magnetic_order": "none"}, "notes_on_the_results": {"notes": ["Every transition is moved up by 0.49 eV, which makes the least direct gap 4.49 eV, as in HSE06. The band gap in HSE06 is 4.35 eV, and without phonons nothing is absorbed between the two.", "The transition across r²SCAN's least direct gap, at Γ, is forbidden or nearly so: its Kane energy 2|p|²/m is under 0.01 eV. The first transition at that point whose mean Kane energy is 1 eV or more lies 0.12 eV higher.", "The polarisations' onsets lie close together: their spread, from where one reaches 1 per μm to where all do, is 0.05 eV.", "Up to 11 eV, the mean ε₂, smoothed by 0.1 eV, has a peak of 8.5 at 7.2 eV.", "The onsets share the error of HSE06's gap. In our tests on crystals other than halides to which it gave 4 to 6 eV, HSE06 missed 14 measured band gaps by 0.4 eV on average, nearly always too narrow, and 28 edges of absorption by as much, either way.", "The remaining notes are on the crystal's structure and ground state.", "Another structure of this formula, one built by analogy with a form of BaAl₄S₇, in space group Pmn2_1 too but with its atoms arranged differently, lies 15 meV per atom below the crystal."]}, "run_times": {"this_property": ["HSE06 single point with band energies (24 atoms, 12 k-points, bands at 9 k-points): 43 s on 16 vCPUs (Intel Xeon).", "r²SCAN single point with independent-particle optics (24 atoms, 32 k-points, 16-point k-mesh for the optics, 177 bands, k·p interpolation between the k-points): 2.6 min on 4 vCPUs (Intel Xeon).", "r²SCAN single point with independent-particle optics (24 atoms, 32 k-points, 1 k-point for the optics, 63 empty bands): 69 s on 4 vCPUs (Intel Xeon).", "Together these used 26 vCPU-minutes."]}}